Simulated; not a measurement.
{"formula": "CuSbSe", "space_group": "Pnma", "property": "optical response and colour of a metal", "method": {"name": "r²SCAN", "program": "dft", "known_error": "In our tests on 21 metals, its reflectance near 633 nm missed the measured one by 4 percentage points in the median, but by 19 to 28 in copper, TiN and AuAl₂, and in an earlier test by 38 in VN."}, "notes": ["The spectrum is that of independent particles, without local fields or spin–orbit coupling. The free electrons' damping isn't calculated, but taken as 0.1 eV. The transitions between bands are smeared by 0.1 eV, and their lifetimes, which would smooth peaks and dips, are left out.", "A reflectance is a flat surface's at normal incidence, and the colour is that of its mirror reflection in daylight. They and ε are means over polarisations. The film is free-standing and has that mean ε, and the sunlight is AM1.5G. The sphere is far smaller than the wavelength, and a value for a range is a mean over photon energy.", "r²SCAN puts the filled d bands of Cu too high, so any transitions from them begin too low, in a true metal by some tenths of an eV.", "The remaining notes are on the crystal's structure and ground state.", "r²SCAN puts Cu's and Ag's filled d levels too high, so such a compound's gap is typically 0.6 to 1.1 eV too narrow, and can close."], "caution": "Some of these results are doubtful; see the notes after them.", "values": {"unscreened_plasma_energy_of_free_electrons_eV": null, "polarisation_of_plasmon_and_onset": "none, as they are those of the mean ε", "lowest_plasmon_eV": null, "interband_onset_eV": null, "reflectance_percent": {"450 nm": 44, "550 nm": 40, "633 nm": 40, "650 nm": 40}, "permittivity_at_633_nm": {"ε1": 11, "ε2": 11}, "interband_ε2": {"0.5 eV": 10, "0.75 eV": 8.1, "1 eV": 8.4, "1.25 eV": 9.8, "1.5 eV": 9.1, "2 eV": 11, "3 eV": 14, "5 eV": 10}, "colour_CIELAB": {"L*": 70, "a*": 1, "b*": -3, "C*": 3}, "sunlight_absorbed_by_an_opaque_piece_percent": 60, "daylight_through_a_10_nm_film_percent": 34, "width_of_hyperbolic_range_eV": 0.0, "absorption_of_a_small_sphere_in_water_um2_per_um3": {"400 to 700 nm": 11, "700 to 1350 nm": 3.4}, "mean_interband_ε2_from_800_to_2500_nm": 9.0}, "structure": {"cell": {"a": 12.319, "b": 4.122, "c": 5.862}, "sites": [["Cu", "4c", 0.1805, 0.25, 0.0625], ["Sb", "4c", 0.0173, 0.25, 0.3347], ["Se", "4c", 0.3223, 0.25, 0.3449]], "relaxed_in": "r²SCAN", "starting_structure": "a guess, made by putting other elements into another crystal's structure, and relaxing or resizing it with learned potentials"}, "ground_state": {"method": "r²SCAN", "program": "dft", "energy_above_hull_meV_per_atom": 0, "magnetic_order": "none"}, "notes_on_the_results": {"notes": ["In this method it is a semimetal, whose few free carriers depend on how the Fermi level is smeared. Their plasma energy comes out about 0.3 eV (0.2 along a, 0.4 along b and 0.3 along c), which is too rough to count as a value, and the plasmon gets none either.", "Up to 8 eV, the mean ε₂ of the transitions between bands has local peaks of 9.9 at 0.5 eV, 15 at 2.8 eV and 11 at 5.1 eV. It is already over 1 at 0.3 eV, the lowest energy that is looked at, so no onset is given.", "At 633 nm, depending on the polarisation, it reflects 44% along a, 38% along b and 37% along c, a contrast of 7 points.", "Between 0.5 and 5 eV, a small sphere of it in water absorbs with its most prominent peak at 4.00 eV, where its cross-section for each volume is 45 μm² per μm³ and ε is −0.29 + 5.4i for the polarisation that absorbs most. The sphere's plasmon needs ε₁ near −3.5 and a small ε₂.", "From 3.22 eV to 4.02 eV, ε₁ is negative for one polarisation and positive for another, and that is the widest of several such stretches. But to count as hyperbolic it has to be larger in size than ε₂ in both, and no such range is 0.05 eV wide. Within that stretch it comes nearest at 3.68 eV, where ε is 3.6 + 9.4i along a, 0.71 + 8.6i along b and −2.5 + 8.5i along c."]}, "run_times": {"this_property": ["r²SCAN single point with independent-particle optics (12 atoms, 216 k-points, 83 empty bands): 55 min on 4 vCPUs (AMD EPYC)."]}}